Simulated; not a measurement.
{"formula": "C10H8F5O4Re", "space_group": "P-1", "property": "relaxed structure and formation energy", "method": {"name": "r²SCAN+rVV10", "program": "dft", "known_error": "On molecular and organic crystals with hydrogen in our tests, none with a Hubbard U, it put 14 formation energies 0.1 eV per atom below their measured enthalpies, and made volumes 5% too small, on average. Its competing phases and elements may have used any of our builds. Put on one zero, their energies agreed within 0.13 meV per atom in nine of ten, but about one magnetic run in fifty ended in another state."}, "notes": ["The values with spin–orbit coupling rest on a further run, with no atom moved. All the others leave it out.", "The hull is built from a list of measured and predicted phases of these elements, in the same method. Most of those were relaxed by a learned potential and then loosely by DFT, which in a few left the potential's cell as it was.", "In our tests the cohesive energies of 22 transition metals missed by 0.4 eV per atom on average, and a compound carries its elements' errors in proportion.", "The formation energy leaves out zero-point energy, which matters with so much hydrogen.", "The cohesive energy is relative to free atoms, and not to free molecules.", "An organic compound can lie far above the hull and still keep, since its bonds change only over high barriers.", "The groups are judged by their atoms' distances, and leave out bonds to metals.", "A label such as H1 counts that element's sites, in the structure's order.", "The formation energy is relative to hcp Re, H₂ molecules, graphite, O₂ molecules and F₂ molecules.", "Our list of phases has no other structure of this formula, so none was compared.", "In a crystal of molecules, the gap in r²SCAN+rVV10 was typically 35 to 45% narrower than by G₀W₀ in our tests."], "values": {"formation_energy_eV_per_atom": -0.654, "energy_above_hull_meV_per_atom": 353, "cohesive_energy_eV_per_atom": 4.93, "band_gap_eV": 2.4, "gap_is_direct": false, "least_direct_gap_eV": 2.42, "density_g_per_cm3": 2.82, "volume_Å3_per_atom": 9.96, "magnetic_order": "none", "formation_energy_with_spin_orbit_eV_per_atom": -0.651, "band_gap_with_spin_orbit_eV": 2.35, "least_direct_gap_with_spin_orbit_eV": 2.37, "covalent_groups_of_non_metals_per_formula_unit": {"C4H8O": 1, "C6F5": 1}, "dimensions_of_bonding": 0, "is_polar": false, "nearest_neighbours_Å": {"H–C": 1.09, "C–F": 1.33, "C–C": 1.38, "C–O": 1.46, "Re–O": 1.7}, "neighbours": {"Re": "5 O (3 at 1.70 to 1.82 and 2 at 2.14 to 2.28 Å) and 1 C at 2.15 Å [ReO₅C octahedron, uneven bonds, angles 74 to 104°]", "H1, H2, H3, H4, H5, H6, H7 and H8": "1 C at 1.09 Å", "C1 and C6": "2 H at 1.09 Å (109 to 110° apart), 1 O at 1.46 Å and 1 C at 1.51 Å (O–C–C 104 to 105°)", "C2 and C5": "2 H at 1.09 Å (109° apart) and 2 C at 1.51 to 1.53 Å (C–C–C 102 to 103°)", "C3": "2 C at 1.39 Å (116° apart) and 1 Re at 2.15 Å", "C4, C7, C8, C9 and C10": "1 F at 1.33 to 1.34 Å and 2 C at 1.38 to 1.39 Å", "O1": "2 C at 1.46 Å (110° apart) and 1 Re at 2.28 Å", "O2 and O4": "1 Re at 1.70 Å", "O3": "2 Re at 1.82 and 2.14 Å (106° apart)", "F1, F2, F3, F4 and F5": "1 C at 1.33 to 1.34 Å"}, "shortest_distances_of_other_pairs_Å": {"Re–Re": 3.16}, "lowest_mixture_of_other_formulas": [{"formula": "(H3O)(HF)F", "space_group": "P2_1/c", "share_of_atoms": 0.5, "formation_energy_eV_per_atom": -1.46, "structure_is_from": "the Materials Project"}, {"formula": "C", "share_of_atoms": 0.357}, {"formula": "Re2O5F", "space_group": "P4/mmm", "share_of_atoms": 0.057, "formation_energy_eV_per_atom": -1.865, "structure_is_from": "our own calculations"}, {"formula": "ReO2", "space_group": "Pbcn", "share_of_atoms": 0.043, "formation_energy_eV_per_atom": -1.69, "structure_is_from": "the Materials Project"}, {"formula": "ReOF4", "space_group": "C2/c", "share_of_atoms": 0.043, "formation_energy_eV_per_atom": -2.277, "structure_is_from": "the Materials Project"}], "energy_above_that_mixture_meV_per_atom": 353}, "structure": {"cell": {"a": 6.496, "b": 9.313, "c": 9.881, "alpha": 71.57, "beta": 83.46, "gamma": 80.26}, "sites": [["Re", "2i", 0.0467, 0.0869, 0.3368], ["H", "2i", 0.0391, 0.4668, 0.6898], ["H", "2i", 0.1469, 0.795, 0.22], ["H", "2i", 0.1462, 0.306, 0.8268], ["H", "2i", 0.1251, 0.6937, 0.4067], ["H", "2i", 0.2715, 0.3871, 0.5062], ["H", "2i", 0.3798, 0.1173, 0.5404], ["H", "2i", 0.4041, 0.0811, 0.7264], ["H", "2i", 0.4411, 0.3472, 0.6457], ["C", "2i", 0.0391, 0.7505, 0.3106], ["C", "2i", 0.1072, 0.347, 0.7152], ["C", "2i", 0.2347, 0.8038, 0.7695], ["C", "2i", 0.2892, 0.8356, 0.8883], ["C", "2i", 0.2991, 0.3196, 0.6167], ["C", "2i", 0.3155, 0.1505, 0.6346], ["C", "2i", 0.3665, 0.6882, 0.7289], ["C", "2i", 0.4035, 0.3516, 0.0854], ["C", "2i", 0.4578, 0.3908, 0.1995], ["C", "2i", 0.4675, 0.7613, 0.9598], ["O", "2i", 0.0994, 0.1181, 0.6644], ["O", "2i", 0.1041, 0.2542, 0.3467], ["O", "2i", 0.178, 0.9426, 0.4843], ["O", "2i", 0.1875, 0.0629, 0.188], ["F", "2i", 0.1726, 0.9418, 0.9391], ["F", "2i", 0.2299, 0.4222, 0.0203], ["F", "2i", 0.3259, 0.6445, 0.6193], ["F", "2i", 0.342, 0.5062, 0.2378], ["F", "2i", 0.4841, 0.201, 0.9296]], "relaxed_in": "r²SCAN+rVV10", "before_relaxation": {"source": "a measured one from the Crystallography Open Database", "space_group": "P-1", "cell": {"a": 6.43, "b": 9.529, "c": 10.343, "alpha": 71.89, "beta": 85.67, "gamma": 80.09}, "sites": [["Re", "2i", 0.046, 0.0789, 0.3451], ["H", "2i", 0.0346, 0.4702, 0.6533], ["H", "2i", 0.1361, 0.7828, 0.2304], ["H", "2i", 0.1423, 0.3313, 0.7984], ["H", "2i", 0.1443, 0.6925, 0.4065], ["H", "2i", 0.283, 0.3808, 0.5039], ["H", "2i", 0.3884, 0.1221, 0.5472], ["H", "2i", 0.4073, 0.0901, 0.7229], ["H", "2i", 0.4391, 0.3445, 0.6468], ["C", "2i", 0.0411, 0.7478, 0.3218], ["C", "2i", 0.1051, 0.3543, 0.693], ["C", "2i", 0.2367, 0.8129, 0.7692], ["C", "2i", 0.2901, 0.8444, 0.8821], ["C", "2i", 0.3011, 0.3192, 0.6105], ["C", "2i", 0.3157, 0.1529, 0.6342], ["C", "2i", 0.3701, 0.6957, 0.737], ["C", "2i", 0.4036, 0.3442, 0.0785], ["C", "2i", 0.4568, 0.3807, 0.1896], ["C", "2i", 0.4687, 0.7701, 0.9586], ["O", "2i", 0.0994, 0.1247, 0.6544], ["O", "2i", 0.1046, 0.2444, 0.348], ["O", "2i", 0.1802, 0.9412, 0.4933], ["O", "2i", 0.187, 0.0464, 0.2086], ["F", "2i", 0.17, 0.9537, 0.9263], ["F", "2i", 0.2294, 0.4133, 0.0088], ["F", "2i", 0.3299, 0.6489, 0.6331], ["F", "2i", 0.3349, 0.4983, 0.2188], ["F", "2i", 0.4845, 0.1918, 0.9348]]}}, "measured": ["Measured at 223 K: a = 6.430 Å, b = 9.529 Å, c = 10.343 Å, α = 71.89°, β = 85.67° and γ = 80.09° (Lai et al., Organometallics, 2012; COD 4079579). The relaxed volume is 6.0% smaller. In the measured cell, the relaxed fractional coordinates put every atom but H within 0.25 Å of its measured place, and every H within 0.38 Å. A measured place of H is often rough, above all where it was found with X-rays, which hardly see H and put it too near the atom that it is bonded to."], "notes_on_the_results": {"notes": ["DFT reaches this structure both by itself and after a learned potential has taken the relaxation's first steps. No distortion of lower symmetry was looked for, except any that an order of spins or orbitals brings, so the crystal may be unstable against one.", "Its volume ends 6% smaller than in the measured structure from which it began. The calculation leaves out thermal and zero-point expansion.", "Through its 5 O, Re shares an edge with 1 Re. That count leaves out C and F.", "The strongest bonds, judged by their lengths, form separate Re₂H₁₆C₂₀O₈F₁₀ groups, and the shortest contact between those is H–F at 2.44 Å. Between atoms other than H it is F–F at 2.65 Å.", "No moments survive from a start with parallel spins.", "The band gap is indirect, from the zone-boundary point k = (0.5, 0.5, 0.5) to the zone-boundary point k = (0.5, 0, 0). The least direct gap lies at a point near k = (0.43, 0.1, 0.35). Here k is in the reciprocal axes of the conventional cell."]}, "run_times": {"relaxation_and_ground_state": ["The learned potential PET-MAD, first guess at the structure, which DFT may not use (56 atoms): 41 s on 4 vCPUs (AMD EPYC).", "r²SCAN+rVV10 single point, 3 runs (56 atoms): from 9 s (12 k-points) to 21 s (24 k-points, spin-polarised) on 16 vCPUs, summing to 51 s.", "r²SCAN+rVV10 relaxation, 6 runs (56 atoms): from 15 s (18 k-points, 2 steps) to 1.8 min (24 k-points, 13 steps) on 16 vCPUs (Intel Xeon), summing to 5.5 min.", "r²SCAN+rVV10 single point with band energies, 2 runs (56 atoms, 18 k-points): 18 s (bands at 86 k-points) and 40 s (bands at 68 k-points) on 16 vCPUs.", "r²SCAN+rVV10+SOC single point with band energies (56 atoms, 12 k-points, bands at 13 k-points): 25 s on 16 vCPUs (Intel Xeon).", "Together these used 2.1 vCPU-hours."]}}